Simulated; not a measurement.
{"formula": "BaZnP2O7", "space_group": "P-1", "property": "Seebeck coefficient against doping and temperature", "of": {"carriers": "holes"}, "method": {"name": "Boltzmann equation at a constant relaxation time, on r²SCAN's bands with spin–orbit coupling", "program": "The DFT code and BoltzTraP2 26.3.1"}, "notes": ["BoltzTraP2 interpolated the bands from 195 k-points that symmetry leaves distinct, and misses further points near the edges by about 1 meV.", "Each mass is that of one parabolic band with as many holes and the same conductivity or Seebeck coefficient.", "The values without an axis are for grains of all orientations side by side. In so low a symmetry the axes are the conductivity's principal ones, which are found anew at each doping and temperature.", "While one sign of carrier conducts, the coefficient depends on how the relaxation time changes with energy, and not on its length. The second set of values has scattering in proportion to the density of states, which in doped crystals missed measurements by more, nearly always falling short, and sometimes had the wrong sign.", "Doping only moves the Fermi level in the static crystal's bands, which is crude at 10²¹ per cm³. Phonon drag and polarons are left out, and whether the crystal can be so doped or so heated isn't calculated.", "The remaining notes are on the crystal's structure and ground state.", "The gap in r²SCAN is typically 20 to 30% too narrow, by our tests."], "caution": "Some of these results are doubtful; see the notes after them.", "values": {"net_doping_per_cm3": [1e+18, 1e+19, 1e+20, 1e+21], "seebeck_coefficient_microvolt_per_K": {"300 K": [719, 520, 322, 125], "600 K": [779, 581, 382, 186], "900 K": [830, 632, 434, 240]}, "seebeck_coefficient_with_scattering_by_density_of_states_microvolt_per_K": {"300 K": [681, 483, 286, 98], "600 K": [765, 567, 369, 179], "900 K": [814, 616, 418, 224]}, "seebeck_coefficient_by_axis_microvolt_per_K": {"best conducting": {"300 K": [710, 512, 313, 114], "600 K": [764, 566, 368, 170], "900 K": [829, 631, 434, 248]}, "second": {"300 K": [738, 540, 341, 144], "600 K": [798, 600, 402, 205], "900 K": [828, 629, 430, 226]}, "third": {"300 K": [695, 497, 300, 112], "600 K": [785, 587, 389, 201], "900 K": [858, 660, 463, 274]}}, "conductivity_over_relaxation_time_1e18_per_ohm_m_s": {"300 K": [0.0034, 0.034, 0.34, 2.8], "600 K": [0.0021, 0.021, 0.21, 1.8], "900 K": [0.0016, 0.016, 0.16, 1.5]}, "conductivity_over_relaxation_time_by_axis_1e18_per_ohm_m_s": {"best conducting": {"300 K": [0.0062, 0.062, 0.6, 4.9], "600 K": [0.0034, 0.034, 0.34, 2.9], "900 K": [0.0025, 0.025, 0.25, 2.3]}, "second": {"300 K": [0.0035, 0.035, 0.35, 3.2], "600 K": [0.0025, 0.025, 0.25, 2.3], "900 K": [0.0021, 0.021, 0.2, 1.9]}, "third": {"300 K": [0.0006, 0.006, 0.058, 0.42], "600 K": [0.00034, 0.0034, 0.033, 0.29], "900 K": [0.00028, 0.0028, 0.028, 0.27]}}, "fermi_level_below_the_valence_band_top_eV": {"300 K": [-0.16, -0.1, -0.04, 0.03], "600 K": [-0.38, -0.26, -0.14, -0.01], "900 K": [-0.61, -0.43, -0.26, -0.07]}, "conductivity_mass_in_electron_masses": {"300 K": [8.2, 8.2, 8.4, 10], "600 K": [13, 13, 14, 15], "900 K": [17, 17, 18, 19]}, "seebeck_mass_in_electron_masses": {"300 K": [5.7, 5.7, 5.6, 4.7], "600 K": [4.6, 4.6, 4.5, 4.3], "900 K": [4.5, 4.5, 4.5, 4.5]}, "highest_power_factor_over_relaxation_time_1e10_W_per_m_K2_s": {"300 K": 5.3, "600 K": 6.3, "900 K": 8.6}, "doping_at_that_power_factor_per_cm3": {"300 K": 5e+20, "600 K": 9e+20, "900 K": 1e+21}, "seebeck_coefficient_at_that_power_factor_microvolt_per_K": {"300 K": 191, "600 K": 192, "900 K": 240}, "gap_of_these_bands_eV": 5.26}, "structure": {"cell": {"a": 5.311, "b": 7.357, "c": 7.595, "alpha": 102.57, "beta": 92.5, "gamma": 94.11}, "sites": [["Ba", "2i", 0.2018, 0.2765, 0.4317], ["Zn", "2i", 0.2007, 0.1119, 0.8946], ["P", "2i", 0.2972, 0.7689, 0.2855], ["P", "2i", 0.2949, 0.6887, 0.8998], ["O", "2i", 0.0677, 0.8857, 0.2974], ["O", "2i", 0.1112, 0.8447, 0.9061], ["O", "2i", 0.2153, 0.5218, 0.7534], ["O", "2i", 0.2702, 0.6275, 0.0901], ["O", "2i", 0.2951, 0.6521, 0.426], ["O", "2i", 0.4315, 0.2311, 0.1031], ["O", "2i", 0.4559, 0.1087, 0.7033]], "relaxed_in": "r²SCAN", "starting_structure": "a measured one from the Crystallography Open Database"}, "ground_state": {"method": "r²SCAN", "program": "dft", "energy_above_hull_meV_per_atom": 0, "magnetic_order": "none"}, "notes_on_the_results": {"notes": ["The holes are so heavy that they may hop rather than move in bands, which the calculation assumes.", "The bands have a gap of 5.26 eV, against a gap of 5.26 eV without spin–orbit coupling.", "Within 0.3 eV of their top, the valence bands have maxima at Γ (one valley), at the zone-boundary point k = (0.5, −0.5, 0.5) (one valley, 0.06 eV lower), at the zone-boundary point k = (0, 0.5, 0) (one valley, 0.15 eV lower) and at the zone-boundary point k = (0, 0.5, 0) (one valley, 0.25 eV lower). Here k is in the reciprocal axes of the conventional cell. Valleys with a barrier of under 15 meV between them count as one.", "The highest power factor is sought among the dopings of 10¹⁷ to 10²¹ per cm³ that give the coefficient the carriers' own sign, and leave the Fermi level within 0.5 eV of the gap. At 900 K it is still rising at one of those limits."], "on_the_method": {"known_error": "In our only tests with gaps over 1 eV in r²SCAN, on three oxides and TiCoSb, whose gaps reach 2.2 eV, it fell short of all 14 measured coefficients, typically by a third."}}, "run_times": {"this_property": ["r²SCAN+SOC single point with band energies, 3 runs (22 atoms, 36 k-points): from 47 s (bands at 71 k-points) to 61 s (bands at 86 k-points) on 16 vCPUs (AMD EPYC), summing to 2.6 min.", "BoltzTraP2, band interpolation and Boltzmann transport (22 atoms, 14 bands, 195 irreducible k-points): 8 s on 4 vCPUs (AMD EPYC).", "BoltzTraP2, band interpolation and search for valleys (22 atoms, 14 bands, 195 irreducible k-points): 4 s on 4 vCPUs (AMD EPYC).", "Together these used 42 vCPU-minutes."]}}